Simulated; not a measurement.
{"formula": "SmTiO3", "space_group": "Pnma", "property": "refractive index and optical absorption", "method": {"name": "r²SCAN+U by independent particles, moved to HSE06's gap, without excitons, local fields, phonons or spin–orbit coupling", "program": "our DFT code", "known_error": "We have no test on magnets or with 4f electrons held in the core, and in our tests on 54 other crystals with direct gaps over 1.2 eV, it missed the refractive index measured below the gap by 3% on average."}, "notes": ["In a magnet one shift for all transitions is crude, and those within an ion's own shell, which colour many such crystals, are missing. The 4f electrons of Sm are held in the core, so every transition from or to them is missing, and the real crystal can absorb light below these onsets.", "HSE06 can hold up moments and open a false gap in a compound that is really a metal, as many with one d electron or a mixed valence are.", "The onsets share the error of HSE06's gap. In our tests on seven magnetic oxides of Ti or V, HSE06's gap was 0.9 to 2.2 eV wider than the measured one.", "The remaining notes are on the crystal's structure and ground state.", "Sm is calculated as trivalent, with its 4f electrons held in the core, so their moment and levels are left out. Its PAW file is pslibrary's, regenerated with an added f projector that was set by agreement with VASP.", "Sm's empty 4f level may really lie below the conduction band, and narrow the gap.", "r²SCAN+U can choose the wrong magnetic order, or give one to a crystal that really has none.", "A U can give moments to a compound with one d electron that really has none, as it does the metal SrVO₃, and VO₂, whose ions really pair."], "caution": "Some of these results are doubtful; see the notes after them.", "values": {"refractive_index_at_long_wavelengths": 2.24, "electronic_permittivity": 5.0, "refractive_index_at_589_nm": 2.46, "refractive_index_at_589_nm_by_polarisation": {"along a": 2.53, "along b": 2.33, "along c": 2.52}, "birefringence_at_long_wavelengths": 0.075, "birefringence_at_589_nm": 0.2, "abbe_number": null, "onset_of_direct_absorption_at_1_per_μm_eV": 2.33, "onset_above_band_gap_eV": 0.29, "onset_of_direct_absorption_at_10_per_μm_eV": 2.56, "direct_absorption_at_589_nm_per_μm": 0.033, "efficiency_of_an_ideal_solar_cell_0.5_μm_thick_by_direct_absorption_percent": 13.4}, "structure": {"cell": {"a": 5.774, "b": 7.699, "c": 5.422}, "sites": [["Sm", "4c", 0.0712, 0.25, 0.4787], ["Ti", "4a", 0, 0, 0], ["O", "4c", 0.4668, 0.25, 0.6108], ["O", "8d", 0.1937, 0.5524, 0.6955]], "relaxed_in": "r²SCAN+U (U = 1.4 eV on Ti)", "starting_structure": "a calculated one from the Materials Project"}, "ground_state": {"method": "r²SCAN+U", "program": "our DFT code", "energy_above_hull_meV_per_atom": 0, "magnetic_order_without_4f_moments": "ferromagnetic"}, "notes_on_the_results": {"notes": ["Every transition is moved up by 0.93 eV, which makes the least direct gap 2.04 eV, as in HSE06. That is also its band gap.", "The transition across r²SCAN+U's least direct gap, at Γ, is forbidden or nearly so: its Kane energy 2|p|²/m is under 0.01 eV. No transition at that point up to 3.0 eV higher has a mean Kane energy of 1 eV.", "Some polarisation reaches 1 per μm at 2.31 eV, and at 2.49 eV all of them do, a spread of 0.18 eV. By axis, it is first reached at 2.34 eV along a, 2.49 eV along b and 2.31 eV along c.", "Up to 9 eV, the mean ε₂, smoothed, has peaks of 4.0 at 2.8 eV, 1.3 at 4.6 eV and 4.3 at 6.9 eV.", "Light of 589 nm lies above the direct gap, so the index there is the real part of a complex one, which we haven't tested and which can change fast with the wavelength. The mean index rises by 0.4017 from 656 to 486 nm, for an Abbe number of 3.6, which doesn't count, since the crystal absorbs at or near those wavelengths.", "Sunlight (AM1.5G) offers 13.8 mA/cm² above the band gap of 2.03 eV, of which a film 500 nm thick on a mirror, with no reflection at its front, absorbs 8.5. With only the radiative loss of a perfect absorber with that gap, a film's efficiency would be 13.4%.", "The remaining notes are on the crystal's structure and ground state.", "The lowest calculated mixture of competing phases rests on the fitted energy of Ti, with which that metal's compounds are usually off by 0.1 eV for each of its atoms, and seldom by over 0.3. Alloys and other metal-rich compounds of Ti are left out in r²SCAN+U, and one of them might lower the mixture."]}, "run_times": {"this_property": ["Our DFT code, HSE06 single point with band energies (20 atoms, 36 k-points, bands at 7 k-points, spin-polarised): 5.9 min on 16 vCPUs (AMD EPYC).", "Our DFT code, r²SCAN+U single point with independent-particle optics, 2 runs (20 atoms, 160 k-points, spin-polarised): 41 s (1 k-point for the optics, 66 empty bands) and 9.5 min (95 empty bands) on 16 vCPUs (AMD EPYC).", "Together these used 4.3 vCPU-hours."]}}